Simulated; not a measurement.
{"formula": "Mg2NiRh5B2", "space_group": "P4/mbm", "property": "barrier to an atom's migration", "of": {"atom": "B", "mechanism": "vacancy", "path": "the easiest"}, "method": {"name": "r²SCAN in a supercell, on paths from nudged elastic bands in the learned potential PET-OMat", "program": "The DFT code, with UPET 0.3.1 and ASE 3.30 for the paths", "known_error": ""}, "notes": ["The barrier is the least energy, above the lowest form of one isolated vacancy, at which the hops that were found join into an endless path. The energy to make the vacancy, its binding to other defects, and zero-point motion are left out.", "The supercell has 60 atoms and repeats every 8.7 Å, with the crystal's lattice held. The vacancy is neutral, since the crystal is a metal.", "The potential's own figures and the size corrections come from structures that the learned potential PET-OMat relaxed and DFT didn't. The potential was trained on PBE.", "Each energy has its own size correction, for the strain between the defect and its periodic copies, which the potential finds in a cell of 240 atoms.", "The search follows a limited number of forms and hops, and can miss a lower path.", "Fixed settings of the search for hops, unless a run says otherwise: BFGS relaxes the defect's forms to 0.015 eV/Å or for 150 steps, whichever comes first. Each hop is first relaxed halfway along, in up to 5 of the roomiest ways past the atoms in between. Only hops that may bear on a barrier, and a few more, get a band, by one of those ways. Another way gets one only if its middle lies below that band's top, so a lower way can be missed. A band starts with 5 to 9 images between its ends, and has springs of 1 eV/Å² and the improved tangent. FIRE moves it to 0.3 eV/Å or for 25 steps, and then, with its top image climbing and looser limits for the others, to 0.04 eV/Å or for 80 steps. A band that passes a resting place is split there. A top image that hasn't settled is then moved on its own, by BFGS. A hop is given up if its ends relax to other places, if over 0.12 eV/Å is left on its top image, or if an atom jumps over 2.2 Å between images. In a larger cell BFGS relaxes each form and saddle to 0.01 eV/Å or for 110 steps, with a saddle kept from moving along its unstable mode, or along its band if none is found. It counts as lost there if its fastest atom's distance to one of its 4 nearest neighbours changes by over 0.3 Å. Any band still running 120 minutes into the search is stopped, and so is any relaxation at 180 minutes.", "Fixed settings of the denser bands in PET-OMat: up to 12 hops that still have no saddle, and may decide the easiest path or the barrier that was asked for, get such bands from two starts, and keep the lower. Those have 7 to 35 images between their ends, whatever number the run has set, and springs of 5 eV/Å². FIRE moves them whole for up to 250 steps, and only then do their top images climb, by BFGS. They are given up 220 minutes into the search, and in this potential the search's other two limits on time are 180 minutes longer than usual.", "Fixed settings of DFT's correction of a hop: it takes up to 10 quasi-Newton steps, which start from the potential's force constants and move no atom over 0.2 Å. They end once the next is predicted to change the energy by under 0.02 eV, or 0.06 after the last that is allowed, and that change is added. A saddle whose first forces reach 0.15 eV/Å (rms) is also tested by a step off it, if any step is left.", "The remaining notes are on the crystal's structure and ground state.", "r²SCAN can give a metal moments that are too large, or that the real one lacks, and can choose the wrong order."], "caution": "Some of these results are doubtful; see the notes after them.", "structure": {"cell": {"a": 9.284, "c": 2.889}, "sites": [["Mg", "4g", 0.1763, 0.6763, 0], ["Ni", "2a", 0, 0, 0], ["Rh", "2c", 0, 0.5, 0.5], ["Rh", "8j", 0.0708, 0.2142, 0.5], ["B", "4g", 0.3728, 0.8728, 0]], "relaxed_in": "r²SCAN", "starting_structure": "a calculated one from the Materials Cloud three-dimensional crystals database, as copied in the data set Massive Atomic Diversity"}, "values": {"barrier_eV": 2.29, "path_crosses_the_crystal": "along c", "hops_calculated_in_DFT": [{"between": "two B sites", "length_Å": 2.89, "direction": "along c", "saddle_above_the_lowest_form_eV": 2.29}], "neighbours_of_the_moving_atom": {"at_the_limiting_saddle": "3 Rh at 1.85 to 2.02 Å and 2 Mg at 2.55 Å", "nearest_other_atom_there": "Rh at 3.24 Å", "nearest_Rh_there_had_they_not_moved": "1.44 to 2.04 Å", "nearest_Rh_when_it_is_on_its_lattice_site": "6 at 2.13 to 2.21 Å"}, "size_correction_in_the_barrier_eV": -0.05, "by_the_learned_potential_alone": {"barrier_eV": 2.23, "energies_along_the_limiting_hop_without_size_correction_eV": [0.01, 0.6, 1.8, 2.28, 1.73, 0.55, 0.01], "limiting_hop_bows_by_Å": 0.4}}, "ground_state": {"method": "r²SCAN", "program": "dft", "energy_above_hull_meV_per_atom": 0, "magnetic_order": "ferromagnetic"}, "notes_on_the_results": {"notes": ["For the vacancy, DFT's energy is that of a structure which the potential relaxed and DFT didn't, since DFT's forces on it were already small.", "The supercell's net moment is 8.3 μB with the vacancy at rest, and 8.5 at the saddle. Each was started from one pattern of spins, and other states of the spins or orbitals, which weren't searched, could shift the barrier.", "On the potential's vacancy and saddle, r²SCAN found forces of 0.08 eV/Å (rms). Relaxing the saddle in r²SCAN moved atoms by up to 0.03 Å. That took 1 step for the saddle.", "Of 5 candidate hops, the potential has a finished band for 4. With no correction for the cell's size, it has the limiting hop's top at 2.28 eV. The lowest hops that this calculation left to the potential are one of 5.17 Å along ⟨210⟩, with its top at 2.84 eV; one of 5.92 Å, at 2.85 eV by a path that bows 2.6 Å; one of 4.42 Å, at 4.03 eV by a path that bows 3.5 Å. Those with no finished band include one of 3.34 Å along ⟨110⟩, whose roughly relaxed middle lies at 4.07 eV.", "Joining hops into one network in all three directions takes 2.75 eV, by a calculation that rests partly on structures which only the potential relaxed.", "To the potential this lattice is squeezed, with a mean pressure of 3.7 GPa, which can shift its own values. PET-OMat takes no spins as input, and learned mostly from parallel ones.", "In the supercell the potential has 2.28 eV for the saddle that limits its own easiest path, and on the same structures, with no atom moved, a second potential, MACE-MPA-0, has 2.16 eV."]}, "run_times": {"this_property": ["The learned potential PET-OMat, relaxations and nudged elastic bands for a vacancy's hops, then single points of the smaller cell in MACE-MPA-0 (59 atoms, at least 4 paths, minima and saddles relaxed again with 239 atoms): 33 min on 16 vCPUs (AMD EPYC).", "The learned potential PET-OMat, finite-difference Hessian to precondition DFT's steps, 2 runs (59 atoms): 38 s each on 4 vCPUs (AMD EPYC).", "r²SCAN single point, 3 runs (59 atoms, 5×5×5 k-mesh, spin-polarised): 4.0 to 8.0 min each on 16 vCPUs (Intel Xeon), summing to 17 min.", "Together these used 13 vCPU-hours."]}}